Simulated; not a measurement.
{"material": "amorphous SiO₂/largely crystalline HfO₂ with an oxide layer of 50% Bi and 50% Sc, at 3.6×10¹⁴ cations/cm²", "family": "thinner and thicker dipole layers between amorphous silica and largely crystalline hafnia", "design": {"dopant": "Sc", "codopant": "Bi", "share": 50, "cations": 4}, "added_cations_1e14_per_cm2": {"Bi": 1.81, "Sc": 1.81}, "method": "Learned potentials made this structure. NEP89 quenched the two films, and PET-MAD relaxed them, and then, with every mass set to 25 u, melted the middle of the stack at 5000 K, held it at 3200 K for 4.5 ps, cooled it to 1400 K in 9 ps and then to 100 K, and relaxed it. r²SCAN at 500 eV (PAW, Γ point, dipole correction) then relaxed it for up to 12 steps, towards 0.12 eV/Å. Atoms tagged 0 stayed where the potentials put them, and those tagged 2 moved as one body. The undoped stacks' and crystalline oxides' values were calculated beforehand in the DFT code, with the same PAW files. A threshold shift is the vacuum step of a blank, which is the same stack with a layer of HfO₂, less this stack's. The blank's layer has as many cations as this one. What HSE06 adds to the blank is taken from a blank with eight. No cell was tested for whether bonds still join the silica to the hafnia.", "check_against_measurements": "At this dose the method failed its check. With La, Al and Y, mean shifts from the blank were 0.165 V off, where predicting no shift gives 0.166, though the three came out in the measured order. From the stack with no layer, which wasn't the check's zero, they were 0.05 V off. The measured values were interpolated or scaled from other doses, and the other elements and quantities are unchecked at this one. No measured shift was compared for Bi. Measured with Sc alone, in other stacks: −0.05 V for a whole film of its oxide, with fixed charge taken out (Adachi et al., ECS Transactions 11(4), 157, 2007).", "limits": "There is no silicon channel, gate metal or fixed charge, and the layer was put at the interface by hand. The potentials have no explicit long-range electrostatics. PET-MAD's energies favour large dipoles more than r²SCAN's do, so it probably exaggerates differences between layers. The slab's free faces can set its gap. The melt's height is fixed by an assumed volume for each oxide, which the added thickness mostly repeats.", "note": "This is one small glass. Its step scatters from glass to glass by 0.6 to 1.2 V, depending on the layer, so only the mean of many is a prediction. A state's shares are as the DFT code divides it among the atoms, and another division would give other shares.", "zero_of_the_shifts": "The blank only adds HfO₂ to HfO₂, which should shift nothing, yet its vacuum step lies 0.21 ± 0.05 V from that of the stack with no layer, for an unknown cause. So the zero of these shifts is unsure by about that much, and those from the blank were mostly more negative than the measured ones.", "threshold_shift_of_all_cells_V": {"mean": -0.332, "standard_error": 0.062, "cells": 126, "mean_from_the_stack_with_no_layer": -0.119}, "r2SCAN": {"vacuum_step_hafnia_less_silica_eV": -0.965, "slab_gap_eV": 4.215, "highest_filled_state_shares": {"O": 0.96, "Si": 0.0, "Hf": 0.04, "Sc": 0.0, "Bi": 0.0}, "lowest_empty_state_shares": {"O": 0.4, "Si": 0.01, "Hf": 0.09, "Sc": 0.06, "Bi": 0.44}, "threshold_shift_V": -0.154, "largest_force_left_eV_per_angstrom": 0.088, "dopants": {"Bi": {"effective_coordination_number": 3.37, "oxygen_bond_angstrom": 2.147, "share_of_its_oxygens_on_Si": 0.17, "share_of_its_oxygens_on_Hf": 0.67}, "Sc": {"effective_coordination_number": 5.4, "oxygen_bond_angstrom": 2.087, "share_of_its_oxygens_on_Si": 0.2, "share_of_its_oxygens_on_Hf": 0.9}}, "Si_O_Si_bridges": 46, "oxygens_on_one_Si": 4, "O_O_bonds": 0}, "HSE06_on_that_structure": {"vacuum_step_hafnia_less_silica_eV": -1.018, "slab_gap_eV": 5.277}, "structure_from_the_learned_potentials": {"cell_angstrom": [10.5, 10.5, 28.0], "elements": "O O O O Si O O Si O O O Si O O Si O O Si O O O O O O O O O O Si O Si O Si O O Si O Si O O O O Si O Si O O Si O O Si Si Si O O Si O O O O O Si Si O Si Si O Si Si Si O O O O O O O O O O O Hf Hf O Hf Hf O O O O O O O O O O O O O Hf O Hf O Hf O O O Hf O O O O Hf O O O O O Hf O Hf O Hf Hf Hf Hf Hf Hf Hf Hf O O O Hf Hf O O Hf O O O Hf O Hf Sc O Bi O Bi O O O O Sc", "tags": "1011110101001111001100110100100110001000100101010101011100000001010010011121111122212121112221212222221212111222111122121121111121221222222211121111111111", "positions_angstrom": [[1.343, 1.93, 9.995], [8.316, 8.392, 5.503], [4.852, 4.397, 12.2], [1.969, 0.359, 11.966], [2.504, 1.675, 11.131], [8.594, 4.89, 12.221], [6.318, 6.711, 5.324], [3.654, 3.788, 13.152], [1.421, 1.264, 5.578], [6.194, 0.514, 10.538], [6.534, 1.057, 6.003], [5.37, 5.598, 6.016], [4.361, 9.306, 10.308], [4.382, 5.136, 9.662], [8.744, 9.053, 11.534], [9.538, 2.498, 12.722], [9.181, 1.003, 5.644], [1.27, 0.757, 8.875], [8.128, 10.428, 12.129], [7.582, 2.53, 11.099], [0.269, 9.429, 5.779], [5.67, 9.144, 5.811], [8.257, 7.623, 12.149], [3.178, 7.385, 9.163], [2.613, 5.385, 7.619], [6.615, 5.898, 10.896], [7.86, 4.992, 8.18], [8.038, 2.604, 7.361], [5.059, 5.537, 11.091], [3.978, 0.631, 5.779], [2.709, 4.539, 6.235], [9.079, 6.263, 10.042], [3.535, 7.978, 10.628], [3.137, 3.019, 6.532], [5.168, 0.045, 8.076], [8.206, 8.943, 8.403], [1.132, 9.858, 9.681], [0.126, 0.5, 6.162], [1.202, 4.577, 5.642], [2.591, 0.856, 7.948], [2.724, 2.884, 12.13], [9.595, 8.329, 7.824], [6.825, 8.054, 6.085], [4.358, 6.94, 11.542], [2.78, 1.459, 6.447], [3.833, 1.335, 10.247], [8.992, 4.563, 5.841], [8.125, 6.195, 11.364], [10.44, 6.802, 5.85], [4.234, 2.904, 14.358], [10.389, 5.257, 6.323], [1.258, 9.571, 11.276], [3.793, 6.082, 8.46], [10.325, 9.192, 11.924], [9.542, 3.738, 10.081], [7.067, 1.135, 11.726], [3.939, 5.173, 5.347], [8.042, 10.459, 7.838], [7.034, 8.044, 7.714], [0.086, 0.824, 7.774], [4.993, 6.322, 7.416], [9.786, 8.22, 6.209], [7.77, 4.099, 6.831], [8.307, 9.009, 9.988], [9.235, 4.966, 9.05], [4.86, 0.202, 9.69], [6.305, 4.276, 6.172], [5.329, 0.082, 6.453], [8.888, 3.401, 11.558], [7.97, 1.132, 6.726], [10.423, 5.112, 7.958], [2.203, 8.289, 11.48], [7.04, 3.332, 18.283], [1.929, 3.656, 18.756], [5.742, 7.093, 22.622], [9.8, 7.126, 18.967], [1.472, 7.454, 14.398], [1.996, 1.9, 16.909], [9.984, 5.369, 16.989], [10.009, 8.972, 17.078], [8.505, 1.841, 20.859], [1.785, 8.838, 22.248], [4.371, 0.09, 21.149], [4.556, 0.122, 19.022], [9.618, 3.591, 21.149], [5.773, 5.204, 18.428], [5.783, 5.336, 20.666], [7.082, 0.253, 18.582], [9.584, 1.837, 17.199], [5.138, 7.064, 18.99], [8.184, 7.087, 22.674], [2.932, 0.089, 22.672], [3.256, 5.34, 20.86], [4.646, 4.985, 16.898], [0.491, 7.091, 22.62], [4.638, 1.85, 16.916], [5.742, 3.589, 22.624], [0.534, 8.837, 20.663], [2.932, 3.589, 22.676], [1.784, 5.339, 22.248], [8.183, 0.088, 22.672], [7.037, 8.838, 22.249], [4.427, 8.963, 17.102], [1.785, 1.837, 22.248], [9.892, 3.641, 18.982], [0.533, 5.34, 20.662], [9.822, 0.078, 19.019], [0.869, 8.825, 18.623], [1.939, 4.988, 16.535], [3.255, 1.84, 20.86], [8.507, 8.838, 20.859], [8.504, 5.34, 20.858], [8.561, 0.046, 17.249], [7.232, 0.949, 15.869], [4.022, 10.393, 14.938], [1.871, 7.131, 18.506], [8.183, 3.591, 22.676], [5.783, 1.831, 20.666], [8.797, 7.114, 17.137], [0.532, 1.83, 20.664], [3.252, 3.562, 17.202], [8.57, 3.363, 15.302], [7.035, 1.837, 22.25], [5.775, 8.936, 18.518], [0.174, 8.842, 15.131], [0.878, 5.396, 18.49], [0.683, 1.838, 18.512], [8.697, 3.779, 17.24], [4.37, 3.59, 21.152], [5.801, 1.799, 18.592], [2.932, 7.089, 22.674], [5.783, 8.837, 20.666], [1.861, 0.058, 18.68], [9.621, 0.09, 21.147], [7.035, 5.339, 22.25], [3.255, 8.839, 20.859], [0.492, 3.591, 22.618], [4.37, 7.091, 21.149], [5.742, 0.09, 22.622], [0.491, 0.089, 22.62], [1.912, 9.234, 16.252], [8.546, 1.669, 14.352], [4.548, 3.517, 19.02], [9.621, 7.09, 21.147], [3.201, 0.237, 17.153], [7.408, 8.591, 17.345], [0.957, 5.403, 14.666], [6.66, 1.493, 13.28], [3.616, 8.332, 15.244], [7.472, 5.648, 17.43], [9.361, 7.39, 15.238], [9.63, 0.068, 14.942], [2.756, 5.002, 13.688], [5.314, 1.357, 14.954]]}, "structure_after_r2SCAN": {"cell_angstrom": [10.5, 10.5, 28.0], "elements": "O O O O Si O O Si O O O Si O O Si O O Si O O O O O O O O O O Si O Si O Si O O Si O Si O O O O Si O Si O O Si O O Si Si Si O O Si O O O O O Si Si O Si Si O Si Si Si O O O O O O O O O O O Hf Hf O Hf Hf O O O O O O O O O O O O O Hf O Hf O Hf O O O Hf O O O O Hf O O O O O Hf O Hf O Hf Hf Hf Hf Hf Hf Hf Hf O O O Hf Hf O O Hf O O O Hf O Hf Sc O Bi O Bi O O O O Sc", "tags": "1011110101001111001100110100100110001000100101010101011100000001010010011121111122212121112221212222221212111222111122121121111121221222222211121111111111", "positions_angstrom": [[1.331, 1.92, 10.002], [8.316, 8.392, 5.503], [4.821, 4.419, 12.192], [1.92, 0.324, 11.961], [2.481, 1.641, 11.141], [8.563, 4.873, 12.157], [6.318, 6.711, 5.324], [3.517, 3.935, 13.071], [1.421, 1.264, 5.578], [6.192, 0.559, 10.49], [6.534, 1.057, 6.003], [5.37, 5.598, 6.016], [4.381, 9.311, 10.315], [4.35, 5.131, 9.661], [8.695, 9.043, 11.536], [9.585, 2.527, 12.658], [9.181, 1.003, 5.644], [1.27, 0.757, 8.875], [8.064, 10.41, 12.11], [7.688, 2.498, 10.95], [0.269, 9.429, 5.779], [5.67, 9.144, 5.811], [8.195, 7.611, 12.12], [3.2, 7.413, 9.121], [2.613, 5.385, 7.619], [6.595, 5.881, 10.841], [7.86, 4.992, 8.18], [8.038, 2.604, 7.361], [5.042, 5.548, 11.075], [3.978, 0.631, 5.779], [2.709, 4.539, 6.235], [9.064, 6.273, 10.023], [3.537, 7.989, 10.594], [3.137, 3.019, 6.532], [5.168, 0.045, 8.076], [8.206, 8.943, 8.403], [1.091, 9.856, 9.666], [0.126, 0.5, 6.162], [1.202, 4.577, 5.642], [2.591, 0.856, 7.948], [2.741, 2.823, 12.146], [9.595, 8.329, 7.824], [6.825, 8.054, 6.085], [4.378, 6.971, 11.509], [2.78, 1.459, 6.447], [3.801, 1.302, 10.249], [8.992, 4.563, 5.841], [8.093, 6.187, 11.328], [10.44, 6.802, 5.85], [3.99, 3.238, 14.451], [10.389, 5.257, 6.323], [1.22, 9.543, 11.251], [3.793, 6.082, 8.46], [10.288, 9.182, 11.936], [9.63, 3.761, 10.053], [7.104, 1.169, 11.647], [3.939, 5.173, 5.347], [8.042, 10.459, 7.838], [7.034, 8.044, 7.714], [0.086, 0.824, 7.774], [4.993, 6.322, 7.416], [9.786, 8.22, 6.209], [7.77, 4.099, 6.831], [8.311, 9.01, 9.982], [9.235, 4.966, 9.05], [4.855, 0.206, 9.681], [6.305, 4.276, 6.172], [5.329, 0.082, 6.453], [8.932, 3.406, 11.49], [7.97, 1.132, 6.726], [10.423, 5.112, 7.958], [2.179, 8.271, 11.411], [7.015, 3.578, 18.008], [1.93, 3.847, 18.335], [5.732, 7.312, 22.265], [9.805, 7.354, 18.634], [1.446, 7.664, 14.138], [1.96, 2.069, 16.536], [9.978, 5.601, 16.663], [10.022, 9.147, 16.778], [8.494, 2.061, 20.503], [1.774, 9.058, 21.892], [4.361, 0.309, 20.792], [4.533, 0.328, 18.673], [9.608, 3.811, 20.792], [5.723, 5.421, 18.09], [5.773, 5.556, 20.309], [7.07, 0.445, 18.329], [9.54, 2.09, 16.781], [5.091, 7.29, 18.64], [8.174, 7.307, 22.318], [2.922, 0.309, 22.316], [3.245, 5.559, 20.504], [4.644, 5.214, 16.524], [0.481, 7.311, 22.264], [4.596, 2.009, 16.627], [5.732, 3.808, 22.267], [0.524, 9.057, 20.307], [2.922, 3.808, 22.32], [1.774, 5.558, 21.892], [8.173, 0.308, 22.316], [7.026, 9.058, 21.893], [4.452, 9.199, 16.711], [1.774, 2.057, 21.892], [9.897, 3.852, 18.636], [0.522, 5.559, 20.305], [9.804, 0.33, 18.656], [0.885, 9.003, 18.291], [1.906, 5.182, 16.138], [3.245, 2.06, 20.503], [8.496, 9.058, 20.503], [8.494, 5.56, 20.502], [8.553, 0.222, 16.997], [7.119, 1.241, 15.729], [4.055, 10.605, 14.517], [1.884, 7.32, 18.16], [8.173, 3.81, 22.319], [5.772, 2.051, 20.31], [8.786, 7.334, 16.819], [0.522, 2.05, 20.308], [3.271, 3.76, 16.718], [8.413, 3.733, 15.035], [7.025, 2.057, 21.894], [5.753, 9.155, 18.172], [0.138, 9.076, 14.829], [0.897, 5.58, 18.142], [0.676, 2.073, 18.126], [8.646, 4.052, 16.965], [4.359, 3.81, 20.796], [5.812, 2.008, 18.248], [2.922, 7.308, 22.317], [5.773, 9.057, 20.309], [1.833, 0.271, 18.368], [9.611, 0.31, 20.79], [7.025, 5.559, 21.894], [3.245, 9.059, 20.502], [0.482, 3.811, 22.261], [4.36, 7.311, 20.793], [5.732, 0.31, 22.265], [0.481, 0.309, 22.264], [1.912, 9.48, 15.911], [8.508, 1.936, 14.324], [4.528, 3.73, 18.649], [9.611, 7.31, 20.79], [3.17, 0.433, 16.876], [7.416, 8.823, 17.036], [0.825, 5.655, 14.36], [6.668, 1.677, 13.139], [3.598, 8.563, 14.879], [7.448, 5.894, 17.144], [9.337, 7.615, 14.914], [9.495, 0.242, 14.799], [2.55, 5.183, 13.262], [5.258, 1.59, 14.719]]}, "run_times": ["melt and quench of 2 cells with the learned potential PET-MAD, 64 runs (154 atoms): 2,175 to 4,203 s each on 4 vCPUs (AMD EPYC, Intel Xeon).", "r²SCAN relaxation, 128 runs (154 atoms): 75 to 1,168 s each on 16 vCPUs (AMD EPYC, Intel Xeon).", "HSE06 single point, 4 runs (154 atoms): 345 to 671 s each on 16 vCPUs (AMD EPYC, Intel Xeon)."]}